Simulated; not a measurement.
{"formula": "Hf2Co2Ir", "space_group": "P4/mbm", "property": "relaxed structure and formation energy", "method": {"name": "r²SCAN", "program": "our DFT code", "known_error": "On magnetic metals in our tests, it missed measured formation enthalpies by 0.08 eV per atom and volumes by 2% on average. Its competing phases and elements may have used any of our builds. Put on one zero, their energies agreed within 0.13 meV per atom in nine of ten, but about one magnetic run in fifty ended in another state."}, "notes": ["A learned potential took the relaxation's first steps, and DFT finished it. No distortion of lower symmetry was looked for, except any that an order of spins or orbitals brings, so the crystal may be unstable against one.", "The values with spin–orbit coupling rest on a further run, with no atom moved and the spins started along c. All the others leave it out. In our tests on six compounds, our DFT code and VASP differed by 0.01 eV per atom on average in the coupling's effect on the formation energy.", "The hull is built from a list of measured and predicted phases of these elements, in the same method. Most of those were relaxed by a learned potential and then loosely by DFT, which in a few left the potential's cell as it was.", "In our tests the cohesive energies of 22 transition metals missed by 0.4 eV per atom on average, and a compound carries its elements' errors in proportion.", "The states at the Fermi level are averaged over about 0.1 eV.", "The formation energy is relative to hcp Hf, ferromagnetic fcc Co (lower in r²SCAN than its usual form) and fcc Ir.", "Our list of phases has no other structure of this formula, so none was compared.", "r²SCAN puts the magnetic metals Cr, Fe and Co too low in energy beside many of their compounds, so one that has been made can seem unstable, most of all where that element is among its competing phases. In our tests, the formation energies of CoSb, Co₂P, Zr₂Co, HfCo₂, FeGe, FeSi and Cr₃Si lay about 0.1 to 0.2 eV per atom above measured ones, but those of Pt's alloys with Cr or Fe (CrPt₃, FePt, FePt₃ and Fe₃Pt) lay about as far below.", "r²SCAN can give a metal moments that are too large, or that the real one lacks, and can choose the wrong order."], "caution": "Some of these results are doubtful; see the notes after them.", "values": {"formation_energy_eV_per_atom": -0.431, "energy_above_hull_meV_per_atom": 173, "cohesive_energy_eV_per_atom": 6.29, "band_gap_eV": 0.0, "states_at_fermi_level_per_eV_per_atom": 0.73, "unenhanced_sommerfeld_coefficient_mJ_per_K2_per_mol_of_atoms": 1.71, "density_g_per_cm3": 14.65, "volume_Å3_per_atom": 15.13, "magnetic_order": "antiferromagnetic", "kind_of_order_is_decided_in_this_method": false, "net_moment_μB_per_formula_unit": 0.0, "formation_energy_with_spin_orbit_eV_per_atom": -0.442, "band_gap_with_spin_orbit_eV": 0.0, "states_at_fermi_level_with_spin_orbit_per_eV_per_atom": 0.7, "dimensions_of_bonding": 3, "is_polar": false, "nearest_neighbours_Å": {"Co–Co": 2.25, "Hf–Co": 2.5, "Co–Ir": 2.74}, "neighbours": {"Hf": "6 Co (2 at 2.50 and 4 at 2.67 Å), 4 Ir at 2.97 Å and 2 Hf at 3.23 Å", "Co": "1 Co at 2.25 Å, 6 Hf (2 at 2.50 and 4 at 2.67 Å) and 2 Ir at 2.74 Å", "Ir": "4 Co at 2.74 Å, 8 Hf at 2.97 Å and 2 Ir at 3.23 Å"}, "lowest_mixture_of_other_formulas": [{"formula": "Hf2CoIr", "space_group": "Fm-3m", "share_of_atoms": 0.518, "formation_energy_eV_per_atom": -0.741, "structure_is_from": "the Materials Project"}, {"formula": "Hf6Co23", "space_group": "Fm-3m", "share_of_atoms": 0.341, "formation_energy_eV_per_atom": -0.211, "structure_is_from": "the Materials Project"}, {"formula": "HfIr", "space_group": "Cmcm", "share_of_atoms": 0.141, "formation_energy_eV_per_atom": -1.053, "structure_is_by_analogy": true}], "energy_above_that_mixture_meV_per_atom": 173}, "structure": {"cell": {"a": 6.84, "c": 3.232}, "sites": [["Hf", "4g", 0.1862, 0.6862, 0], ["Co", "4h", 0.3839, 0.8839, 0.5], ["Ir", "2b", 0, 0, 0.5]], "relaxed_in": "r²SCAN", "before_relaxation": {"source": "a calculated one from the Alexandria database", "space_group": "P4/mbm", "cell": {"a": 6.681, "c": 3.435}, "sites": [["Hf", "4g", 0.1837, 0.6837, 0], ["Co", "4h", 0.3816, 0.8816, 0.5], ["Ir", "2b", 0, 0, 0.5]]}}, "notes_on_the_results": {"notes": ["The magnetic order is undecided, since the lowest states are too close to rank with confidence."]}, "run_times": {"relaxation_and_ground_state": ["The learned potential PET-OMat, first guess at the structure, which DFT may not use (10 atoms): 13 s on 4 vCPUs (Intel Xeon).", "Our DFT code, r²SCAN single point, 10 runs (10 atoms): from 16 s (300 k-points, light settings) to 1.8 min (300 k-points, spin-polarised, light settings) on 4 vCPUs (Intel Xeon), summing to 9.0 min.", "Our DFT code, r²SCAN single point, 8 runs (spin-polarised): from 19 s (20 atoms, 150 k-points, light settings) to 3.8 min (40 atoms, 144 k-points) on 16 vCPUs, summing to 8.0 min.", "Our DFT code, r²SCAN relaxation, 4 runs (spin-polarised): from 18 s (10 atoms, 252 k-points, 5 steps) to 1.9 min (40 atoms, 64 k-points, 5 steps) on 16 vCPUs (Intel Xeon), summing to 3.8 min.", "Our DFT code, r²SCAN single point, 2 runs (20 atoms, spin-polarised, light settings): 2.4 min (160 k-points) and 4.2 min (150 k-points) on 16 vCPUs (Intel Xeon).", "Our DFT code, r²SCAN single point with band energies (10 atoms, 550 k-points, bands at 233 k-points, spin-polarised): 73 s on 16 vCPUs (Intel Xeon).", "Our DFT code, r²SCAN single point with density of states (10 atoms, 108 k-points, 864-point k-mesh for the density of states, spin-polarised): 21 s on 16 vCPUs (Intel Xeon).", "Our DFT code, r²SCAN+SOC single point with density of states (10 atoms, 108 k-points, 864-point k-mesh for the density of states): 34 s on 16 vCPUs (AMD EPYC).", "Together these used 6.1 vCPU-hours."]}}